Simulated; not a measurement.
{"series": "Guests on In's site in InSb (F-43m)", "what_changes": "the guest", "about": "These values are gathered from the members' own records, and the series may have further members that aren't given here. A pair of members is compared in the methods that have both. The methods disagree on it if two put it in opposite orders, each by more than any stated margin, and it's otherwise too close to tell if one is within that margin. Signs are counted likewise. A percentage is null where the mean size is within the margin. Agreement between methods doesn't show that they're right.", "quantities": [{"quantity": "the donor level, at which it stops being positive, in eV below the conduction-band bottom", "methods_and_checks": ["Each member is one guest atom in a supercell at one k-point, corrected for the cell's size, and usually by a larger cell in r²SCAN, which in narrow gaps has four. With VASP its structures were searched for in PBEsol and relaxed in r²SCAN, with rVV10 where that is named. The hybrids HSE06 and DD-RSH-CAM, in our DFT code, start mainly from those and from each other's, and r²SCAN's levels are set against HSE06's band edges, so the three aren't independent. Spin–orbit coupling is left out. Where an element has several sites, members may be on different ones. A value that isn't settled is left out, and the members' own records have further doubts. On 104 measured levels r²SCAN was 14% of the gap off on average, which passed our mark. It missed on 3d metals on a site and in Ge. On 105 measured levels HSE06 was 13% of the gap off on average, which passed our mark. It missed on 3d metals on a site, on interstitials and in Ge. On 98 measured levels DD-RSH-CAM was 16% of the gap off on average, which passed our mark. It missed on 3d metals on a site, on interstitials, in Ge, on single acceptors, on interstitial hydrogen and on 3d metals. The tests of the method as it's run here weren't blind: the calculation, and our rules for which values count, were refined after results on those cases had been seen, though nothing was fitted to them. In earlier blind tests against measurement, all three passed our mark on hydrogen and missed it on single donors, and r²SCAN passed it on 3d metals and missed it on single acceptors. A level in the gap is never negative, so the tally of signs says nothing here."], "members": [{"member": "Li", "note": "None is counted, though there may be one, in each method."}, {"member": "Be", "note": "None was found in each method."}, {"member": "B", "note": "None was found in each method."}, {"member": "C", "note": "A spread carrier makes it less sure in DD-RSH-CAM. It isn't settled in r²SCAN+rVV10 and HSE06.", "DD-RSH-CAM": 0.08}, {"member": "Na", "note": "None is counted, though there may be one, in HSE06. It isn't settled in r²SCAN+rVV10 and DD-RSH-CAM."}, {"member": "Mg", "note": "None was found in each method."}, {"member": "Al", "note": "None was found in each method."}, {"member": "Si", "note": "A hydrogen-like model gives it in each method.", "r²SCAN+rVV10": 0.0, "HSE06": 0.0, "DD-RSH-CAM": 0.0}, {"member": "P", "note": "It isn't settled in r²SCAN+rVV10 and HSE06.", "DD-RSH-CAM": 0.05}, {"member": "K", "note": "None is counted, though there may be one, in each method."}, {"member": "Ca", "note": "None was found in r²SCAN+rVV10 and HSE06. None is counted, though there may be one, in DD-RSH-CAM."}, {"member": "Sc", "note": "None was found in each method."}, {"member": "Ti", "note": "None was found in HSE06 and DD-RSH-CAM.", "r²SCAN+rVV10": 0.09}, {"member": "V", "note": "None was found in HSE06 and DD-RSH-CAM. None is counted, though there may be one, in r²SCAN+rVV10."}, {"member": "Cr", "note": "None was found in HSE06 and DD-RSH-CAM. None is counted, though there may be one, in r²SCAN+rVV10."}, {"member": "Mn", "note": "None is counted, though there may be one, in each method."}, {"member": "Fe", "note": "None is counted, though there may be one, in each method."}, {"member": "Co", "note": "None is counted, though there may be one, in each method."}, {"member": "Ni", "note": "None was found in r²SCAN+rVV10. None is counted, though there may be one, in HSE06 and DD-RSH-CAM."}, {"member": "Cu", "note": "None is counted, though there may be one, in each method."}, {"member": "Zn", "note": "None was found in each method."}, {"member": "Ga", "note": "None was found in each method."}, {"member": "Ge", "note": "A hydrogen-like model gives it in each method.", "r²SCAN+rVV10": 0.0, "HSE06": 0.0, "DD-RSH-CAM": 0.0}, {"member": "As", "r²SCAN+rVV10": 0.02, "HSE06": 0.02, "DD-RSH-CAM": 0.1}, {"member": "Sr", "note": "It is (+1/−1) in r²SCAN+rVV10. None was found in HSE06 and DD-RSH-CAM.", "r²SCAN+rVV10": 0.29}, {"member": "Y", "note": "None was found in each method."}, {"member": "Zr", "note": "A hydrogen-like model gives it in each method.", "r²SCAN+rVV10": 0.0, "HSE06": 0.0, "DD-RSH-CAM": 0.0}, {"member": "Nb", "note": "None was found in HSE06 and DD-RSH-CAM.", "r²SCAN+rVV10": 0.33}, {"member": "Mo", "note": "It isn't settled in r²SCAN+rVV10.", "HSE06": 0.04, "DD-RSH-CAM": 0.15}, {"member": "Ru", "r²SCAN+rVV10": 0.04, "HSE06": 0.16, "DD-RSH-CAM": 0.29}, {"member": "Rh", "note": "None was found in HSE06 and DD-RSH-CAM. None is counted, though there may be one, in r²SCAN+rVV10."}, {"member": "Pd", "note": "None is counted, though there may be one, in each method."}, {"member": "Ag", "note": "None is counted, though there may be one, in each method."}, {"member": "Cd", "note": "None was found in each method."}, {"member": "Sn", "note": "A hydrogen-like model gives it in each method.", "r²SCAN+rVV10": 0.0, "HSE06": 0.0, "DD-RSH-CAM": 0.0}, {"member": "Ba", "note": "A hydrogen-like model gives it in each method.", "r²SCAN+rVV10": 0.0, "HSE06": 0.0, "DD-RSH-CAM": 0.0}, {"member": "La", "note": "None was found in each method."}, {"member": "Ce", "note": "None was found in each method."}, {"member": "Gd", "note": "None was found in each method. Its 4f electrons are held in the core."}, {"member": "Er", "note": "None was found in each method. Its 4f electrons are held in the core."}, {"member": "Hf", "note": "A hydrogen-like model gives it in each method.", "r²SCAN+rVV10": 0.0, "HSE06": 0.0, "DD-RSH-CAM": 0.0}, {"member": "Ta", "r²SCAN+rVV10": 0.14, "HSE06": 0.22, "DD-RSH-CAM": 0.32}, {"member": "Re", "r²SCAN+rVV10": 0.23, "HSE06": 0.33, "DD-RSH-CAM": 0.29}, {"member": "Ir", "r²SCAN+rVV10": 0.12, "HSE06": 0.24, "DD-RSH-CAM": 0.3}, {"member": "Pt", "note": "It isn't settled in DD-RSH-CAM.", "r²SCAN+rVV10": 0.12, "HSE06": 0.23}, {"member": "Au", "note": "None was found in r²SCAN+rVV10. It isn't settled in HSE06 and DD-RSH-CAM."}, {"member": "Pb", "note": "A hydrogen-like model gives it in each method.", "r²SCAN+rVV10": 0.0, "HSE06": 0.0, "DD-RSH-CAM": 0.0}, {"member": "Bi", "note": "It isn't settled in r²SCAN+rVV10.", "HSE06": 0.0, "DD-RSH-CAM": 0.07}], "agreement": {"margin": 0.05, "all methods": {"on_each_member's_sign": {"agree": 4, "disagree": 0, "too_close_to_tell": 11}, "on_each_pair's_order": {"agree": 42, "disagree": 0, "too_close_to_tell": 61}}, "r²SCAN+rVV10 against DD-RSH-CAM": {"on_each_member's_sign": {"agree": 3, "disagree": 0, "too_close_to_tell": 9}, "on_each_pair's_order": {"agree": 24, "disagree": 0, "too_close_to_tell": 42}, "mean_difference": -0.0625, "mean_absolute_difference_as_percent_of_the_mean_size": 57.7, "mean_absolute_difference_in_changes_between_members_as_percent_of_their_mean_size": 62.1}, "HSE06 against DD-RSH-CAM": {"on_each_member's_sign": {"agree": 4, "disagree": 0, "too_close_to_tell": 10}, "on_each_pair's_order": {"agree": 40, "disagree": 0, "too_close_to_tell": 51}, "mean_difference": -0.0364, "mean_absolute_difference_as_percent_of_the_mean_size": 38.8, "mean_absolute_difference_in_changes_between_members_as_percent_of_their_mean_size": 40.9}}}, {"quantity": "the acceptor level, at which it turns negative, in eV above the valence-band top", "methods_and_checks": ["Each member is one guest atom in a supercell at one k-point, corrected for the cell's size, and usually by a larger cell in r²SCAN, which in narrow gaps has four. With VASP its structures were searched for in PBEsol and relaxed in r²SCAN, with rVV10 where that is named. The hybrids HSE06 and DD-RSH-CAM, in our DFT code, start mainly from those and from each other's, and r²SCAN's levels are set against HSE06's band edges, so the three aren't independent. Spin–orbit coupling is left out. Where an element has several sites, members may be on different ones. A value that isn't settled is left out, and the members' own records have further doubts. On 104 measured levels r²SCAN was 14% of the gap off on average, which passed our mark. It missed on 3d metals on a site and in Ge. On 105 measured levels HSE06 was 13% of the gap off on average, which passed our mark. It missed on 3d metals on a site, on interstitials and in Ge. On 98 measured levels DD-RSH-CAM was 16% of the gap off on average, which passed our mark. It missed on 3d metals on a site, on interstitials, in Ge, on single acceptors, on interstitial hydrogen and on 3d metals. The tests of the method as it's run here weren't blind: the calculation, and our rules for which values count, were refined after results on those cases had been seen, though nothing was fitted to them. In earlier blind tests against measurement, all three passed our mark on hydrogen and missed it on single donors, and r²SCAN passed it on 3d metals and missed it on single acceptors. A level in the gap is never negative, so the tally of signs says nothing here."], "members": [{"member": "Li", "note": "A hydrogen-like model gives it in each method.", "r²SCAN+rVV10": 0.02, "HSE06": 0.02, "DD-RSH-CAM": 0.02}, {"member": "Be", "note": "A hydrogen-like model gives it in each method.", "r²SCAN+rVV10": 0.02, "HSE06": 0.02, "DD-RSH-CAM": 0.02}, {"member": "B", "note": "None was found in each method."}, {"member": "C", "note": "None was found in DD-RSH-CAM. None is counted, though there may be one, in HSE06. It isn't settled in r²SCAN+rVV10."}, {"member": "Mg", "note": "A hydrogen-like model gives it in each method.", "r²SCAN+rVV10": 0.02, "HSE06": 0.02, "DD-RSH-CAM": 0.02}, {"member": "Al", "note": "None was found in each method."}, {"member": "Si", "note": "None was found in each method."}, {"member": "P", "note": "None was found in DD-RSH-CAM. None is counted, though there may be one, in r²SCAN+rVV10 and HSE06."}, {"member": "K", "note": "None is counted, though there may be one, in each method."}, {"member": "Ca", "note": "It is probably shallower than is given in r²SCAN+rVV10. A spread carrier makes it less sure in HSE06 and DD-RSH-CAM.", "r²SCAN+rVV10": 0.08, "HSE06": 0.26, "DD-RSH-CAM": 0.17}, {"member": "Sc", "note": "None was found in each method."}, {"member": "Ti", "note": "None was found in r²SCAN+rVV10 and HSE06.", "DD-RSH-CAM": 0.41}, {"member": "V", "note": "None was found in HSE06. None is counted, though there may be one, in r²SCAN+rVV10.", "DD-RSH-CAM": 0.34}, {"member": "Cr", "note": "A spread carrier makes it less sure in DD-RSH-CAM. None is counted, though there may be one, in r²SCAN+rVV10.", "HSE06": 0.23, "DD-RSH-CAM": 0.17}, {"member": "Fe", "note": "None is counted, though there may be one, in r²SCAN+rVV10. It isn't settled in HSE06 and DD-RSH-CAM."}, {"member": "Ni", "note": "It isn't settled in HSE06 and DD-RSH-CAM.", "r²SCAN+rVV10": 0.09}, {"member": "Zn", "note": "A hydrogen-like model gives it in each method.", "r²SCAN+rVV10": 0.02, "HSE06": 0.02, "DD-RSH-CAM": 0.02}, {"member": "Ga", "note": "None was found in each method."}, {"member": "Ge", "note": "None was found in each method."}, {"member": "As", "note": "None was found in each method."}, {"member": "Sr", "note": "It is (+1/−1) in r²SCAN+rVV10. A spread carrier makes it less sure in DD-RSH-CAM.", "r²SCAN+rVV10": 0.07, "HSE06": 0.16, "DD-RSH-CAM": 0.14}, {"member": "Y", "note": "None was found in each method."}, {"member": "Zr", "note": "None was found in each method."}, {"member": "Nb", "note": "None was found in each method."}, {"member": "Mo", "note": "None was found in HSE06 and DD-RSH-CAM. None is counted, though there may be one, in r²SCAN+rVV10."}, {"member": "Ru", "note": "None was found in each method."}, {"member": "Rh", "note": "None was found in HSE06. None is counted, though there may be one, in r²SCAN+rVV10.", "DD-RSH-CAM": 0.43}, {"member": "Pd", "note": "None is counted, though there may be one, in each method."}, {"member": "Ag", "note": "It is probably shallower than is given in r²SCAN+rVV10. It isn't settled in HSE06 and DD-RSH-CAM.", "r²SCAN+rVV10": 0.12}, {"member": "Cd", "note": "A hydrogen-like model gives it in each method.", "r²SCAN+rVV10": 0.02, "HSE06": 0.02, "DD-RSH-CAM": 0.02}, {"member": "Sn", "note": "None was found in each method."}, {"member": "Ba", "note": "None was found in each method."}, {"member": "La", "note": "None was found in each method."}, {"member": "Ce", "note": "None was found in each method."}, {"member": "Gd", "note": "None was found in each method. Its 4f electrons are held in the core."}, {"member": "Er", "note": "None was found in each method. Its 4f electrons are held in the core."}, {"member": "Hf", "note": "None was found in each method."}, {"member": "Ta", "note": "None was found in each method."}, {"member": "W", "note": "None is counted, though there may be one, in each method."}, {"member": "Re", "note": "None was found in each method."}, {"member": "Ir", "note": "None was found in each method."}, {"member": "Pt", "r²SCAN+rVV10": 0.28, "HSE06": 0.18, "DD-RSH-CAM": 0.19}, {"member": "Au", "note": "It is probably shallower than is given in r²SCAN+rVV10. It isn't settled in HSE06 and DD-RSH-CAM.", "r²SCAN+rVV10": 0.16}, {"member": "Pb", "note": "None was found in each method."}, {"member": "Bi", "note": "None is counted, though there may be one, in each method."}], "agreement": {"margin": 0.05, "all methods": {"on_each_member's_sign": {"agree": 4, "disagree": 0, "too_close_to_tell": 5}, "on_each_pair's_order": {"agree": 15, "disagree": 1, "too_close_to_tell": 20}}, "r²SCAN+rVV10 against DD-RSH-CAM": {"on_each_member's_sign": {"agree": 3, "disagree": 0, "too_close_to_tell": 5}, "on_each_pair's_order": {"agree": 10, "disagree": 0, "too_close_to_tell": 18}, "mean_difference": -0.00875, "mean_absolute_difference_as_percent_of_the_mean_size": 41.7, "mean_absolute_difference_in_changes_between_members_as_percent_of_their_mean_size": 70.0}, "HSE06 against DD-RSH-CAM": {"on_each_member's_sign": {"agree": 4, "disagree": 0, "too_close_to_tell": 5}, "on_each_pair's_order": {"agree": 20, "disagree": 0, "too_close_to_tell": 16}, "mean_difference": 0.0178, "mean_absolute_difference_as_percent_of_the_mean_size": 23.4, "mean_absolute_difference_in_changes_between_members_as_percent_of_their_mean_size": 40.0}}}, {"quantity": "formation energy from the elements at 0 K, with the Fermi level in mid-gap, in eV", "methods_and_checks": ["The guest comes from its element at 0 K, and any atom that it replaces returns to its own, so no compound limits their chemical potentials. The Fermi level is in the middle of HSE06's gap, and each method has its own lowest charge there. The elements have r²SCAN's structures and magnetic orders in each method, but for weak moments and moves worth under 0.05 eV, and any change that r²SCAN found in a larger supercell is added in each. Unless it's noted otherwise, the r²SCAN and rev-vdW-DF2 values are VASP's, shifted by our DFT code's difference from it on single points in r²SCAN. The HSE06 value comes from the same code and supercells as its levels, with no dispersion forces. The rev-vdW-DF2 value comes from single points in VASP on r²SCAN's structures and spins, at each charge within 0.5 eV of the lowest in r²SCAN. HSE06's and rev-vdW-DF2's formation energies haven't been checked against measurements."], "members": [{"member": "Li", "r²SCAN+rVV10": 0.87, "HSE06": 0.86, "rev-vdW-DF2": 0.48}, {"member": "Be", "r²SCAN+rVV10": 0.95, "HSE06": 0.87, "rev-vdW-DF2": 0.54}, {"member": "B", "r²SCAN+rVV10": 2.31, "HSE06": 2.33, "rev-vdW-DF2": 1.76}, {"member": "Mg", "r²SCAN+rVV10": 0.07, "HSE06": 0.07, "rev-vdW-DF2": -0.09}, {"member": "Al", "r²SCAN+rVV10": -0.01, "HSE06": -0.1, "rev-vdW-DF2": -0.25}, {"member": "Si", "r²SCAN+rVV10": 1.01, "HSE06": 1.0, "rev-vdW-DF2": 0.66}, {"member": "P", "r²SCAN+rVV10": 1.96, "rev-vdW-DF2": 1.48}, {"member": "K", "r²SCAN+rVV10": 1.65, "HSE06": 2.1, "rev-vdW-DF2": 1.1}, {"member": "Ca", "note": "The charge in mid-gap is −1 in r²SCAN+rVV10, 0 in HSE06, −1 in rev-vdW-DF2.", "r²SCAN+rVV10": -0.01, "HSE06": 0.18, "rev-vdW-DF2": -0.43}, {"member": "Sc", "note": "HSE06's value rests on elemental Sc, and a hybrid is poorly suited to a metal with partly filled d bands.", "r²SCAN+rVV10": -0.59, "HSE06": -0.6, "rev-vdW-DF2": -0.54}, {"member": "Ti", "note": "The charge in mid-gap is +1 in r²SCAN+rVV10, 0 in HSE06, +1 in rev-vdW-DF2. HSE06's value rests on elemental Ti, and a hybrid is poorly suited to a metal with partly filled d bands.", "r²SCAN+rVV10": 0.68, "HSE06": 0.53, "rev-vdW-DF2": 0.56}, {"member": "V", "note": "HSE06's value rests on elemental V, and a hybrid is poorly suited to a metal with partly filled d bands.", "r²SCAN+rVV10": 1.12, "HSE06": 0.54, "rev-vdW-DF2": 1.38}, {"member": "Cr", "note": "HSE06's value rests on elemental Cr, and a hybrid is poorly suited to a magnetic metal.", "r²SCAN+rVV10": 1.53, "HSE06": 1.37, "rev-vdW-DF2": 1.59}, {"member": "Mn", "r²SCAN+rVV10": 0.69, "rev-vdW-DF2": 1.1}, {"member": "Fe", "r²SCAN+rVV10": 1.74, "rev-vdW-DF2": 1.63}, {"member": "Co", "r²SCAN+rVV10": 1.7, "rev-vdW-DF2": 1.6}, {"member": "Ni", "r²SCAN+rVV10": 1.74, "rev-vdW-DF2": 1.25}, {"member": "Cu", "r²SCAN+rVV10": 1.75}, {"member": "Zn", "r²SCAN+rVV10": 0.55, "HSE06": 0.4, "rev-vdW-DF2": 0.24}, {"member": "Ga", "r²SCAN+rVV10": 0.1, "HSE06": 0.01, "rev-vdW-DF2": -0.14}, {"member": "Ge", "r²SCAN+rVV10": 0.83, "HSE06": 0.8, "rev-vdW-DF2": 0.45}, {"member": "As", "r²SCAN+rVV10": 1.53, "HSE06": 1.6, "rev-vdW-DF2": 1.12}, {"member": "Sr", "r²SCAN+rVV10": 0.14, "HSE06": 0.41, "rev-vdW-DF2": -0.2}, {"member": "Y", "note": "HSE06's value rests on elemental Y, and a hybrid is poorly suited to a metal with partly filled d bands.", "r²SCAN+rVV10": -0.67, "HSE06": -0.66, "rev-vdW-DF2": -0.5}, {"member": "Zr", "note": "HSE06's value rests on elemental Zr, and a hybrid is poorly suited to a metal with partly filled d bands.", "r²SCAN+rVV10": 0.4, "HSE06": 0.53, "rev-vdW-DF2": 0.45}, {"member": "Nb", "note": "The charge in mid-gap is 0 in r²SCAN+rVV10, 0 in HSE06, +1 in rev-vdW-DF2. HSE06's value rests on elemental Nb, and a hybrid is poorly suited to a metal with partly filled d bands.", "r²SCAN+rVV10": 1.9, "HSE06": 1.84, "rev-vdW-DF2": 2.04}, {"member": "Mo", "note": "HSE06's value rests on elemental Mo, and a hybrid is poorly suited to a metal with partly filled d bands.", "r²SCAN+rVV10": 2.62, "HSE06": 2.7, "rev-vdW-DF2": 2.63}, {"member": "Ru", "note": "HSE06's value rests on elemental Ru, and a hybrid is poorly suited to a metal with partly filled d bands.", "r²SCAN+rVV10": 2.14, "HSE06": 2.02, "rev-vdW-DF2": 1.76}, {"member": "Rh", "note": "HSE06's value rests on elemental Rh, and a hybrid is poorly suited to a metal with partly filled d bands.", "r²SCAN+rVV10": 1.53, "HSE06": 1.27, "rev-vdW-DF2": 1.03}, {"member": "Pd", "note": "HSE06's value rests on elemental Pd, and a hybrid is poorly suited to a metal with partly filled d bands.", "r²SCAN+rVV10": 1.56, "HSE06": 1.25, "rev-vdW-DF2": 1.21}, {"member": "Ag", "r²SCAN+rVV10": 1.9, "rev-vdW-DF2": 1.54}, {"member": "Cd", "r²SCAN+rVV10": 0.64, "HSE06": 0.56, "rev-vdW-DF2": 0.47}, {"member": "Sn", "r²SCAN+rVV10": 0.36, "HSE06": 0.38, "rev-vdW-DF2": 0.17}, {"member": "Ba", "r²SCAN+rVV10": 0.13, "HSE06": 0.59, "rev-vdW-DF2": -0.17}, {"member": "La", "note": "HSE06's value rests on elemental La, and a hybrid is poorly suited to a metal with partly filled d bands.", "r²SCAN+rVV10": -0.57, "HSE06": -0.41, "rev-vdW-DF2": -0.7}, {"member": "Ce", "note": "The charge in mid-gap is 0 in r²SCAN+rVV10, 0 in HSE06, +1 in rev-vdW-DF2. HSE06's value rests on elemental Ce, and a hybrid is poorly suited to a metal with partly filled d bands.", "r²SCAN+rVV10": -0.39, "HSE06": -1.08, "rev-vdW-DF2": -0.45}, {"member": "Gd", "note": "The 4f electrons of Gd are held in the core, in the metal too, which may move all these values alike by some tenths of an eV. Its 4f electrons are held in the core.", "r²SCAN+rVV10": -0.59, "HSE06": -0.58, "rev-vdW-DF2": -0.36}, {"member": "Er", "note": "The 4f electrons of Er are held in the core, in the metal too, which may move all these values alike by some tenths of an eV. Its 4f electrons are held in the core.", "r²SCAN+rVV10": -0.59, "HSE06": -0.58, "rev-vdW-DF2": -0.4}, {"member": "Hf", "note": "HSE06's value rests on elemental Hf, and a hybrid is poorly suited to a metal with partly filled d bands.", "r²SCAN+rVV10": 0.67, "HSE06": 0.73, "rev-vdW-DF2": 0.67}, {"member": "Ta", "note": "The charge in mid-gap is +1 in r²SCAN+rVV10, 0 in HSE06, +1 in rev-vdW-DF2. HSE06's value rests on elemental Ta, and a hybrid is poorly suited to a metal with partly filled d bands.", "r²SCAN+rVV10": 2.57, "HSE06": 2.56, "rev-vdW-DF2": 2.49}, {"member": "W", "r²SCAN+rVV10": 3.56, "rev-vdW-DF2": 3.43}, {"member": "Re", "note": "HSE06's value rests on elemental Re, and a hybrid is poorly suited to a metal with partly filled d bands.", "r²SCAN+rVV10": 3.6, "HSE06": 3.54, "rev-vdW-DF2": 3.29}, {"member": "Ir", "note": "The charge in mid-gap is +1 in r²SCAN+rVV10, 0 in HSE06, +1 in rev-vdW-DF2. HSE06's value rests on elemental Ir, and a hybrid is poorly suited to a metal with partly filled d bands.", "r²SCAN+rVV10": 1.99, "HSE06": 1.91, "rev-vdW-DF2": 1.54}, {"member": "Pt", "note": "The charge in mid-gap is +1 in r²SCAN+rVV10, 0 in HSE06, +1 in rev-vdW-DF2. HSE06's value rests on elemental Pt, and a hybrid is poorly suited to a metal with partly filled d bands.", "r²SCAN+rVV10": 1.43, "HSE06": 1.18, "rev-vdW-DF2": 1.13}, {"member": "Au", "r²SCAN+rVV10": 1.72, "rev-vdW-DF2": 1.39}, {"member": "Pb", "r²SCAN+rVV10": 0.75, "HSE06": 0.79, "rev-vdW-DF2": 0.68}, {"member": "Bi", "r²SCAN+rVV10": 1.29, "HSE06": 1.37, "rev-vdW-DF2": 1.09}], "agreement": {"margin": 0.1, "all methods": {"on_each_member's_sign": {"agree": 40, "disagree": 3, "too_close_to_tell": 3}, "on_each_pair's_order": {"agree": 872, "disagree": 53, "too_close_to_tell": 110}}, "rev-vdW-DF2 against r²SCAN+rVV10": {"on_each_member's_sign": {"agree": 40, "disagree": 2, "too_close_to_tell": 4}, "on_each_pair's_order": {"agree": 897, "disagree": 26, "too_close_to_tell": 112}, "mean_difference": -0.191, "mean_absolute_difference_as_percent_of_the_mean_size": 21.6, "mean_absolute_difference_in_changes_between_members_as_percent_of_their_mean_size": 22.2}, "HSE06 against r²SCAN+rVV10": {"on_each_member's_sign": {"agree": 34, "disagree": 0, "too_close_to_tell": 4}, "on_each_pair's_order": {"agree": 622, "disagree": 19, "too_close_to_tell": 62}, "mean_difference": -0.0321, "mean_absolute_difference_as_percent_of_the_mean_size": 13.2, "mean_absolute_difference_in_changes_between_members_as_percent_of_their_mean_size": 18.9}}}, {"quantity": "its charge with the Fermi level in mid-gap", "methods_and_checks": ["Each member is one guest atom in a supercell at one k-point, corrected for the cell's size, and usually by a larger cell in r²SCAN, which in narrow gaps has four. With VASP its structures were searched for in PBEsol and relaxed in r²SCAN, with rVV10 where that is named. The hybrids HSE06 and DD-RSH-CAM, in our DFT code, start mainly from those and from each other's, and r²SCAN's levels are set against HSE06's band edges, so the three aren't independent. Spin–orbit coupling is left out. Where an element has several sites, members may be on different ones. A value that isn't settled is left out, and the members' own records have further doubts. On 104 measured levels r²SCAN was 14% of the gap off on average, which passed our mark. It missed on 3d metals on a site and in Ge. On 105 measured levels HSE06 was 13% of the gap off on average, which passed our mark. It missed on 3d metals on a site, on interstitials and in Ge. On 98 measured levels DD-RSH-CAM was 16% of the gap off on average, which passed our mark. It missed on 3d metals on a site, on interstitials, in Ge, on single acceptors, on interstitial hydrogen and on 3d metals. The tests of the method as it's run here weren't blind: the calculation, and our rules for which values count, were refined after results on those cases had been seen, though nothing was fitted to them. In earlier blind tests against measurement, all three passed our mark on hydrogen and missed it on single donors, and r²SCAN passed it on 3d metals and missed it on single acceptors. In the tallies, a charge of 0 or two equal charges count as too close to tell."], "members": [{"member": "Li", "r²SCAN+rVV10": -2.0, "HSE06": -2.0, "DD-RSH-CAM": -2.0}, {"member": "Be", "r²SCAN+rVV10": -1.0, "HSE06": -1.0, "DD-RSH-CAM": -1.0}, {"member": "B", "r²SCAN+rVV10": 0.0, "HSE06": 0.0, "DD-RSH-CAM": 0.0}, {"member": "C", "DD-RSH-CAM": 1.0}, {"member": "Mg", "r²SCAN+rVV10": -1.0, "HSE06": -1.0, "DD-RSH-CAM": -1.0}, {"member": "Al", "r²SCAN+rVV10": 0.0, "HSE06": 0.0, "DD-RSH-CAM": 0.0}, {"member": "Si", "r²SCAN+rVV10": 1.0, "HSE06": 1.0, "DD-RSH-CAM": 1.0}, {"member": "P", "r²SCAN+rVV10": 1.0, "DD-RSH-CAM": 1.0}, {"member": "K", "r²SCAN+rVV10": 0.0, "HSE06": 0.0, "DD-RSH-CAM": 0.0}, {"member": "Ca", "r²SCAN+rVV10": -1.0, "HSE06": 0.0, "DD-RSH-CAM": -1.0}, {"member": "Sc", "r²SCAN+rVV10": 0.0, "HSE06": 0.0, "DD-RSH-CAM": 0.0}, {"member": "Ti", "r²SCAN+rVV10": 1.0, "HSE06": 0.0, "DD-RSH-CAM": 0.0}, {"member": "V", "r²SCAN+rVV10": 0.0, "HSE06": 0.0, "DD-RSH-CAM": 0.0}, {"member": "Cr", "r²SCAN+rVV10": 0.0, "HSE06": 0.0, "DD-RSH-CAM": -1.0}, {"member": "Mn", "r²SCAN+rVV10": -1.0}, {"member": "Fe", "r²SCAN+rVV10": 0.0}, {"member": "Co", "r²SCAN+rVV10": -1.0}, {"member": "Ni", "r²SCAN+rVV10": -1.0}, {"member": "Cu", "r²SCAN+rVV10": -1.0}, {"member": "Zn", "r²SCAN+rVV10": -1.0, "HSE06": -1.0, "DD-RSH-CAM": -1.0}, {"member": "Ga", "r²SCAN+rVV10": 0.0, "HSE06": 0.0, "DD-RSH-CAM": 0.0}, {"member": "Ge", "r²SCAN+rVV10": 1.0, "HSE06": 1.0, "DD-RSH-CAM": 1.0}, {"member": "As", "r²SCAN+rVV10": 1.0, "HSE06": 1.0, "DD-RSH-CAM": 1.0}, {"member": "Sr", "r²SCAN+rVV10": -1.0, "HSE06": -1.0, "DD-RSH-CAM": -1.0}, {"member": "Y", "r²SCAN+rVV10": 0.0, "HSE06": 0.0, "DD-RSH-CAM": 0.0}, {"member": "Zr", "r²SCAN+rVV10": 1.0, "HSE06": 1.0, "DD-RSH-CAM": 1.0}, {"member": "Nb", "r²SCAN+rVV10": 0.0, "HSE06": 0.0, "DD-RSH-CAM": 0.0}, {"member": "Mo", "r²SCAN+rVV10": 1.0, "HSE06": 1.0, "DD-RSH-CAM": 1.0}, {"member": "Ru", "r²SCAN+rVV10": 1.0, "HSE06": 1.0, "DD-RSH-CAM": 0.0}, {"member": "Rh", "r²SCAN+rVV10": 0.0, "HSE06": 0.0, "DD-RSH-CAM": 0.0}, {"member": "Pd", "r²SCAN+rVV10": 0.0, "HSE06": 0.0, "DD-RSH-CAM": 0.0}, {"member": "Ag", "r²SCAN+rVV10": -1.0}, {"member": "Cd", "r²SCAN+rVV10": -1.0, "HSE06": -1.0, "DD-RSH-CAM": -1.0}, {"member": "Sn", "r²SCAN+rVV10": 1.0, "HSE06": 1.0, "DD-RSH-CAM": 1.0}, {"member": "Ba", "r²SCAN+rVV10": 1.0, "HSE06": 1.0, "DD-RSH-CAM": 1.0}, {"member": "La", "r²SCAN+rVV10": 0.0, "HSE06": 0.0, "DD-RSH-CAM": 0.0}, {"member": "Ce", "r²SCAN+rVV10": 0.0, "HSE06": 0.0, "DD-RSH-CAM": 0.0}, {"member": "Gd", "note": "Its 4f electrons are held in the core.", "r²SCAN+rVV10": 0.0, "HSE06": 0.0, "DD-RSH-CAM": 0.0}, {"member": "Er", "note": "Its 4f electrons are held in the core.", "r²SCAN+rVV10": 0.0, "HSE06": 0.0, "DD-RSH-CAM": 0.0}, {"member": "Hf", "r²SCAN+rVV10": 1.0, "HSE06": 1.0, "DD-RSH-CAM": 1.0}, {"member": "Ta", "r²SCAN+rVV10": 1.0, "HSE06": 0.0, "DD-RSH-CAM": 0.0}, {"member": "W", "r²SCAN+rVV10": 1.0}, {"member": "Re", "r²SCAN+rVV10": 0.0, "HSE06": 0.0, "DD-RSH-CAM": 0.0}, {"member": "Ir", "r²SCAN+rVV10": 1.0, "HSE06": 0.0, "DD-RSH-CAM": 0.0}, {"member": "Pt", "r²SCAN+rVV10": 1.0, "HSE06": 0.0, "DD-RSH-CAM": -1.0}, {"member": "Au", "r²SCAN+rVV10": -1.0}, {"member": "Pb", "r²SCAN+rVV10": 1.0, "HSE06": 1.0, "DD-RSH-CAM": 1.0}, {"member": "Bi", "r²SCAN+rVV10": 1.0, "HSE06": 1.0, "DD-RSH-CAM": 1.0}], "agreement": {"all methods": {"on_each_member's_sign": {"agree": 17, "disagree": 1, "too_close_to_tell": 21}, "on_each_pair's_order": {"agree": 377, "disagree": 15, "too_close_to_tell": 349}}, "DD-RSH-CAM against r²SCAN+rVV10": {"on_each_member's_sign": {"agree": 18, "disagree": 1, "too_close_to_tell": 20}, "on_each_pair's_order": {"agree": 398, "disagree": 15, "too_close_to_tell": 328}, "mean_difference": -0.179, "mean_absolute_difference_as_percent_of_the_mean_size": 29.2, "mean_absolute_difference_in_changes_between_members_as_percent_of_their_mean_size": 37.5}, "HSE06 against r²SCAN+rVV10": {"on_each_member's_sign": {"agree": 17, "disagree": 0, "too_close_to_tell": 21}, "on_each_pair's_order": {"agree": 379, "disagree": 0, "too_close_to_tell": 324}, "mean_difference": -0.0789, "mean_absolute_difference_as_percent_of_the_mean_size": 21.7, "mean_absolute_difference_in_changes_between_members_as_percent_of_their_mean_size": 28.9}}}, {"quantity": "the distance from the guest to its nearest atom at that charge, in Å", "methods_and_checks": ["It is VASP's, in the first supercell, after a search in PBEsol, and wasn't checked against measurement. Each functional relaxes from the last one's structure, and stops once it's predicted to gain under 8 meV more (16 in r²SCAN, after its first step), so distances may be a few hundredths of an Å off its own minimum, or still the last one's."], "members": [{"member": "Li", "r²SCAN+rVV10": 2.61}, {"member": "Be", "r²SCAN+rVV10": 2.51}, {"member": "B", "r²SCAN+rVV10": 2.38}, {"member": "Mg", "r²SCAN+rVV10": 2.77}, {"member": "Al", "r²SCAN+rVV10": 2.7}, {"member": "Si", "r²SCAN+rVV10": 2.65}, {"member": "P", "r²SCAN+rVV10": 2.65}, {"member": "K", "r²SCAN+rVV10": 3.19}, {"member": "Ca", "r²SCAN+rVV10": 3.05}, {"member": "Sc", "r²SCAN+rVV10": 2.81}, {"member": "Ti", "r²SCAN+rVV10": 2.7}, {"member": "V", "r²SCAN+rVV10": 2.7}, {"member": "Cr", "r²SCAN+rVV10": 2.67}, {"member": "Mn", "r²SCAN+rVV10": 2.7}, {"member": "Fe", "r²SCAN+rVV10": 2.62}, {"member": "Co", "r²SCAN+rVV10": 2.56}, {"member": "Ni", "r²SCAN+rVV10": 2.49}, {"member": "Cu", "r²SCAN+rVV10": 2.53}, {"member": "Zn", "r²SCAN+rVV10": 2.64}, {"member": "Ga", "r²SCAN+rVV10": 2.69}, {"member": "Ge", "r²SCAN+rVV10": 2.71}, {"member": "As", "r²SCAN+rVV10": 2.75}, {"member": "Sr", "r²SCAN+rVV10": 3.11}, {"member": "Y", "r²SCAN+rVV10": 2.95}, {"member": "Zr", "r²SCAN+rVV10": 2.83}, {"member": "Nb", "r²SCAN+rVV10": 2.76}, {"member": "Mo", "r²SCAN+rVV10": 2.69}, {"member": "Ru", "r²SCAN+rVV10": 2.57}, {"member": "Rh", "r²SCAN+rVV10": 2.54}, {"member": "Pd", "r²SCAN+rVV10": 2.59}, {"member": "Ag", "r²SCAN+rVV10": 2.68}, {"member": "Cd", "r²SCAN+rVV10": 2.76}, {"member": "Sn", "r²SCAN+rVV10": 2.84}, {"member": "Ba", "r²SCAN+rVV10": 3.25}, {"member": "La", "r²SCAN+rVV10": 3.06}, {"member": "Ce", "r²SCAN+rVV10": 3.1}, {"member": "Gd", "note": "Its 4f electrons are held in the core.", "r²SCAN+rVV10": 2.96}, {"member": "Er", "note": "Its 4f electrons are held in the core.", "r²SCAN+rVV10": 2.9}, {"member": "Hf", "r²SCAN+rVV10": 2.78}, {"member": "Ta", "r²SCAN+rVV10": 2.73}, {"member": "W", "r²SCAN+rVV10": 2.67}, {"member": "Re", "r²SCAN+rVV10": 2.6}, {"member": "Ir", "r²SCAN+rVV10": 2.56}, {"member": "Pt", "r²SCAN+rVV10": 2.57}, {"member": "Au", "r²SCAN+rVV10": 2.64}, {"member": "Pb", "r²SCAN+rVV10": 2.91}, {"member": "Bi", "r²SCAN+rVV10": 2.97}]}]}